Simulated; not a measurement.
{"formula": "K2SrNp2O7", "space_group": "I4/mmm", "property": "band gap", "method": {"name": "HSE06, without phonons or spin–orbit coupling", "program": "dft", "known_error": "We have no test on such magnets, and in our tests on four magnetic dioxides of actinides HSE06 missed the measured gap by 0.3 eV on average."}, "notes": ["HSE06 with spin–orbit coupling isn't set up here for magnets.", "Spin–orbit coupling, which is left out, splits a partly filled f shell, and may change this gap markedly.", "Coordinates of k are in the reciprocal axes of the conventional cell.", "The remaining notes are on the crystal's structure and ground state.", "A partly filled 5f shell has several states in r²SCAN, and a calculation can end in one that is up to 0.1 eV per atom above the lowest, with another gap and another ranking of the magnetic orders.", "The ground state's moments on neptunium are the spins alone, without the orbital moments that spin–orbit coupling brings. The real moments on neptunium, and their order, may be quite different, or they may vanish.", "r²SCAN puts the filled 5f levels of neptunium too high and the empty ones too low, so the real gap may be much wider than r²SCAN's, as it was by 1.5 to 2 eV in our tests of three dioxides.", "r²SCAN can choose the wrong magnetic order, or give one to a crystal that really has none."], "values": {"band_gap_eV": 2.4, "gap_type": "indirect", "valence_top_at": "zone-boundary point k = (0, 0, 1)", "conduction_bottom_at": "zone-boundary point k = (0.5, 0.5, 0)", "least_direct_gap_eV": 3.09, "least_direct_gap_at": "zone-boundary point k = (0, 0, 1)", "band_gap_with_spin_orbit_eV": null}, "structure": {"cell": {"a": 4.323, "c": 21.756}, "sites": [["K", "4e", 0, 0, 0.1911], ["Sr", "2a", 0, 0, 0], ["Np", "4e", 0, 0, 0.4026], ["O", "2b", 0, 0, 0.5], ["O", "4e", 0, 0, 0.3126], ["O", "8g", 0, 0.5, 0.0853]], "relaxed_in": "r²SCAN", "starting_structure": "a calculated one from the Alexandria database"}, "ground_state": {"method": "r²SCAN", "program": "dft", "energy_above_hull_meV_per_atom": 60, "band_gap_eV": 0.13, "band_gap_with_spin_orbit_eV": 0.0, "magnetic_order": "antiferromagnetic"}, "run_times": {"this_property": ["HSE06 single point with band energies, 2 runs (12 atoms, 49 k-points, spin-polarised): 2.5 min (bands at 5 k-points) and 2.9 min (bands at 4 k-points) on 16 vCPUs.", "PBEsol+U single point, 2 runs (12 atoms, 25 k-points, spin-polarised): 22 to 23 s each on 4 vCPUs (Intel Xeon).", "PBEsol+U search for the lowest filling of the orbitals (12 atoms, 25 k-points, spin-polarised, light settings): 47 s on 4 vCPUs (Intel Xeon).", "Together these used 92 vCPU-minutes."]}}